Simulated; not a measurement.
{"material": "amorphous Hf₆₇Sr₂₄Zr₉ oxide", "family": "amorphous high-κ oxides", "design": {"base": "Hf", "second": "Zr", "second_percent": 9, "third": "Sr", "third_percent": 24, "fourth": null, "fourth_percent": 0, "nitrogen": 0}, "nominal_atomic_percent": {"Hf": 24.28, "O": 63.77, "Sr": 8.7, "Zr": 3.26}, "method": "One cell of this glass, which learned potentials quenched from the melt and DFT then relaxed. One cell's values scatter about the glass's. Springs kept the hot anions from pairing. So fast a quench leaves more disorder than a real glass has, and the composition may really crystallise or unmix. VASP then calculated the cells in r²SCAN+rVV10 at one k-point, without spin. A cell counts as relaxed if no force is over 0.15 eV/Å. A learned potential proposes how the ions follow a strain or a field, and directions in which it slides are pinned. That can leave one cell's modulus a fifth too high. The moduli are Voigt's averages, an upper bound. Neighbours are counted within 1.32 times the cation's usual distance to its three nearest anions, and their means are over the cations. The mean bond length averages each kind of bond's median. The formation energy is from the elements' crystals and molecules, whose runs had their own cutoff and k-meshes, with no correction. The electrons' responses are plain r²SCAN's. The spectrum is of independent electrons on a finer mesh, with the empty bands raised by HSE06's shift. Tauc's line is fitted where α is 30,000 to 200,000 per cm, and no gap is given where it ends well below the cells' lowest transitions. The index is at 633 nm, from ε∞ in a finite field, with that spectrum's dispersion.", "check_against_measurements": {"summary": "Against measurements on dense films and bulk glasses of oxides and oxynitrides, this method's mean error, and its root-mean-square error in a change, were: density 1% low and 5% (45 cases); Young's modulus 18% low and 21% (29 cases); index 1% high and 3% (34 cases); dielectric constant κ 3% low and 37% (76 cases); Tauc gap 13% low and 23% (31 cases, and 1 with no value). Over amorphous materials of all sorts, they were 1% high and 2% for 50 bond lengths, and 1% high and 13% for 53 coordination numbers. No formation energy or thermal conductivity was compared.", "properties": {"density": {"bar": "met", "least_change_taken_as_resolved": "12%"}, "Young's modulus": {"bar": "missed, with an error in a change of 21% (23% among films), against a bar of 11% and 64% for predicting no change", "least_change_taken_as_resolved": "26%"}, "refractive index": {"bar": "missed, with an error in a change of 4.1% among films, against a bar of 3.5% and 19% for predicting no change", "least_change_taken_as_resolved": "7%"}, "dielectric constant κ": {"bar": "missed, with an error in a change of 37% (45% among films), against a bar of 15% and 90% for predicting no change", "least_change_taken_as_resolved": "57%"}, "Tauc gap": {"bar": "missed, with an error in a change of 23%, against a bar of 9% and 39% for predicting no change", "least_change_taken_as_resolved": "26%"}, "mean bond length": {"bar": "missed, with an error in a change of 2.7% among films, against a bar of 2% and 22% for predicting no change", "least_change_taken_as_resolved": "4%"}, "mean coordination number": {"bar": "missed, with an error in a change of 13% (15% among films), against a bar of 10% and 69% for predicting no change", "least_change_taken_as_resolved": "17%"}}}, "atoms_in_the_cell": {"Hf": 24, "O": 63, "Sr": 9, "Zr": 3}, "density_g_per_cm3": 7.321, "youngs_modulus_gpa": 116.439, "mean_coordination": 5.972, "mean_bond_length_angstrom": 2.196, "formation_energy_ev_per_atom": -3.642, "static_dielectric_constant": 14.693, "refractive_index": 1.943, "tauc_gap_ev": 5.595, "bulk_modulus_gpa": 96.783, "shear_modulus_gpa": 44.802, "electronic_dielectric_constant": 3.672, "hse06_gap_between_levels_at_gamma_ev": 5.171, "failures": [], "structure_from_the_learned_potential": {"cubic_cell_side_angstrom": 11.334, "positions_angstrom": {"Hf": [[0.121, 2.858, 10.239], [6.036, 7.81, 0.351], [5.992, 9.12, 6.529], [7.303, 2.069, 2.685], [5.215, 1.474, 5.47], [1.902, 0.323, 11.026], [8.328, 11.258, 5.173], [5.185, 10.228, 3.322], [5.225, 4.71, 3.255], [2.028, 0.213, 3.301], [4.085, 4.874, 6.39], [4.193, 2.006, 1.8], [0.077, 11.221, 5.793], [3.035, 8.782, 1.132], [10.952, 5.813, 4.307], [10.085, 5.922, 9.954], [9.971, 0.681, 1.237], [1.637, 3.369, 4.334], [7.405, 5.928, 5.243], [8.809, 8.804, 10.683], [1.303, 6.028, 7.128], [4.073, 6.907, 9.152], [8.285, 3.171, 10.914], [5.283, 4.543, 0.022]], "O": [[9.662, 0.884, 6.554], [7.146, 1.587, 4.917], [5.365, 2.713, 3.445], [1.878, 2.426, 10.947], [9.387, 5.586, 5.439], [4.021, 4.129, 1.683], [8.512, 1.45, 9.565], [7.576, 7.043, 3.593], [2.485, 4.476, 7.632], [5.16, 5.644, 7.938], [5.974, 6.326, 10.291], [10.185, 2.637, 0.427], [6.583, 3.829, 9.879], [0.513, 4.46, 5.741], [2.982, 6.527, 6.145], [7.041, 3.682, 1.257], [7.964, 7.602, 0.946], [0.443, 7.197, 5.434], [7.179, 7.467, 6.516], [3.212, 0.325, 1.227], [8.414, 6.998, 9.2], [3.664, 5.119, 10.36], [8.935, 5.089, 0.219], [7.412, 4.596, 6.874], [7.117, 10.182, 3.934], [0.936, 1.492, 4.85], [1.694, 9.65, 11.314], [6.822, 9.27, 10.568], [0.693, 4.524, 3.098], [5.184, 11.208, 6.609], [4.799, 8.562, 8.016], [9.58, 9.791, 9.104], [3.042, 9.797, 2.884], [10.965, 6.574, 8.187], [10.453, 7.641, 10.912], [0.428, 10.617, 7.623], [7.743, 10.141, 6.691], [4.515, 2.832, 6.674], [2.411, 2.206, 2.82], [5.379, 5.714, 4.971], [2.225, 7.306, 8.564], [2.996, 0.294, 9.433], [4.845, 2.414, 11.268], [7.345, 4.407, 3.594], [9.083, 4.242, 9.153], [0.429, 0.204, 2.072], [10.012, 10.088, 4.901], [5.868, 0.674, 2.097], [9.266, 10.201, 0.759], [4.825, 9.02, 4.908], [9.028, 1.005, 3.119], [5.15, 9.059, 1.684], [1.685, 10.345, 5.017], [0.387, 4.808, 10.353], [4.064, 0.508, 4.096], [3.413, 4.244, 4.461], [9.936, 6.392, 2.693], [8.006, 1.457, 0.81], [11.186, 0.533, 10.539], [5.839, 5.973, 1.612], [2.364, 7.225, 2.002], [11.134, 2.196, 8.418], [4.07, 7.997, 10.887]], "Sr": [[6.3, 0.281, 10.895], [3.549, 2.784, 9.083], [9.039, 8.814, 2.874], [9.63, 3.47, 6.84], [9.439, 8.199, 7.025], [3.053, 10.283, 7.459], [2.543, 8.017, 4.398], [1.849, 5.116, 0.952], [0.583, 8.792, 9.427]], "Zr": [[8.111, 5.737, 2.017], [9.981, 0.464, 8.688], [7.163, 5.408, 8.653]]}}, "structure_relaxed_by_dft": {"cubic_cell_side_angstrom": 11.296, "positions_angstrom": {"Hf": [[0.135, 2.836, 10.202], [5.998, 7.782, 0.341], [5.978, 9.089, 6.519], [7.29, 2.084, 2.691], [5.203, 1.488, 5.427], [1.861, 0.311, 11.059], [8.31, 11.216, 5.136], [5.168, 10.189, 3.3], [5.189, 4.71, 3.237], [2.031, 0.208, 3.292], [4.062, 4.857, 6.361], [4.187, 1.994, 1.797], [0.083, 11.165, 5.764], [3.017, 8.711, 1.15], [10.927, 5.8, 4.296], [10.056, 5.912, 9.935], [9.931, 0.69, 1.208], [1.61, 3.342, 4.31], [7.379, 5.911, 5.229], [8.763, 8.756, 10.611], [1.296, 6.022, 7.122], [4.043, 6.863, 9.113], [8.25, 3.176, 10.871], [5.275, 4.528, 0.014]], "O": [[9.642, 0.877, 6.514], [7.143, 1.593, 4.899], [5.345, 2.715, 3.458], [1.876, 2.414, 10.971], [9.37, 5.622, 5.447], [4.013, 4.103, 1.665], [8.483, 1.458, 9.522], [7.571, 7.052, 3.594], [2.465, 4.46, 7.616], [5.14, 5.6, 7.91], [5.956, 6.299, 10.239], [10.149, 2.644, 0.418], [6.557, 3.819, 9.83], [0.522, 4.456, 5.723], [2.998, 6.536, 6.181], [6.988, 3.679, 1.25], [7.932, 7.582, 0.933], [0.452, 7.19, 5.431], [7.145, 7.412, 6.552], [3.219, 0.305, 1.254], [8.385, 7.005, 9.198], [3.643, 5.083, 10.313], [8.904, 5.076, 0.224], [7.382, 4.553, 6.827], [7.107, 10.154, 3.895], [0.937, 1.468, 4.824], [1.66, 9.603, 0.042], [6.779, 9.233, 10.509], [0.622, 4.455, 3.074], [5.188, 11.169, 6.56], [4.775, 8.525, 7.999], [9.551, 9.756, 9.051], [3.023, 9.746, 2.883], [10.915, 6.56, 8.166], [10.426, 7.627, 10.901], [0.422, 10.58, 7.601], [7.734, 10.099, 6.666], [4.46, 2.814, 6.637], [2.408, 2.206, 2.81], [5.355, 5.708, 4.952], [2.193, 7.303, 8.555], [2.928, 0.265, 9.435], [4.838, 2.392, 11.22], [7.324, 4.408, 3.585], [9.044, 4.252, 9.119], [0.46, 0.221, 2.003], [9.984, 10.035, 4.859], [5.866, 0.676, 2.105], [9.22, 10.183, 0.721], [4.828, 8.977, 4.888], [9.027, 1.014, 3.107], [5.117, 9.025, 1.67], [1.702, 10.289, 5.014], [0.392, 4.788, 10.31], [4.05, 0.509, 4.07], [3.367, 4.277, 4.424], [9.917, 6.387, 2.681], [7.979, 1.47, 0.81], [11.132, 0.543, 10.5], [5.804, 5.978, 1.606], [2.368, 7.142, 2.033], [11.121, 2.185, 8.372], [4.032, 7.933, 10.855]], "Sr": [[6.299, 0.279, 10.844], [3.533, 2.753, 9.057], [9.067, 8.796, 2.827], [9.608, 3.464, 6.813], [9.437, 8.167, 6.957], [3.035, 10.251, 7.431], [2.568, 7.973, 4.405], [1.836, 5.033, 0.961], [0.584, 8.794, 9.424]], "Zr": [[8.08, 5.744, 2.013], [9.946, 0.457, 8.638], [7.139, 5.409, 8.6]]}}, "run_times": ["melt and quench on the learned potential PET-MAD-S 1.6 (with VASP's single points, to correct its pressure), 6 runs (99 to 102 atoms): 5,994 to 8,100 s each on 4 vCPUs (AMD EPYC).", "r²SCAN+rVV10 relaxation in VASP, 6 runs (99 to 102 atoms): 289 to 585 s each on 16 vCPUs (AMD EPYC, Intel Xeon).", "r²SCAN response to a field in VASP, 4 runs (99 to 102 atoms): 1,212 to 2,499 s each on 16 vCPUs (AMD EPYC, Intel Xeon).", "r²SCAN+rVV10 force constants in VASP, 4 runs (99 to 102 atoms): 698 to 1,537 s each on 16 vCPUs (AMD EPYC, Intel Xeon).", "r²SCAN+rVV10 elastic constants in VASP, 6 runs (99 to 102 atoms): 827 to 1,482 s each on 16 vCPUs (AMD EPYC, Intel Xeon).", "HSE06 levels in VASP, 4 runs (99 to 102 atoms): 241 to 403 s each on 16 vCPUs (AMD EPYC, Intel Xeon).", "r²SCAN optical spectrum in VASP, 4 runs (99 to 102 atoms): 525 to 1,126 s each on 16 vCPUs (AMD EPYC, Intel Xeon)."]}